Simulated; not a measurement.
{"formula": "CuNiSe2", "space_group": "Pc", "property": "electric field gradients and quadrupole couplings", "method": {"name": "r²SCAN", "program": "our DFT code", "known_error": "In our tests on 74 crystals, none a known magnet or with a U, 83 quadrupole couplings lay typically 10% from the measured ones, but small ones can be far off, and in four salts with nearly degenerate d orbitals Fe's Mössbauer splittings were mostly 1.6 to 3 times too large."}, "notes": ["The gradients are for atoms at rest. Vzz is the tensor's principal value of largest size. A coupling is the size of eQVzz/h, for the isotope's tabulated quadrupole moment Q (Stone, IAEA, INDC(NDS)-0833, 2021). A site's number counts its element's sites in the structure's order.", "The gradient at Ni is less sure than the known error says. In our repeats of gradients over 0.3 × 10²¹ V/m² that passed our other checks, our DFT code's and VASP's sizes differed by over a quarter at 17 of 48 sites of Ni and 12 of 44 of Ir, against 4% of all others.", "The gradients are those of the magnetic state, whose order, uneven filling of the orbitals or slight distortion can give a site a gradient or an asymmetry that the structure's symmetry forbids. Where it makes a site's atoms differ, the largest is given. An NQR line leaves out the hyperfine field of that order, which would split it.", "The remaining notes are on the crystal's structure and ground state.", "Without a U, r²SCAN can turn an insulating sulfide or selenide with moments into a metal, as r²SCAN did GaV₄S₈ in our tests, though most such metals had no gap in HSE06 either.", "r²SCAN can give a metal moments that are too large, or that the real one lacks, and can choose the wrong order."], "caution": "Some of these results are doubtful; see the notes after them.", "values": {"sites": {"Cu": {"Vzz_1e21_V_per_m2": 2.14, "asymmetry": 0.69, "Vzz_axis": "at 85° to its shortest bond (to Se)", "isotope": "63Cu", "quadrupole_coupling_size_MHz": 11.4, "highest_NQR_line_MHz": 6.14}, "Ni": {"Vzz_1e21_V_per_m2": -3.75, "asymmetry": 0.27, "isotope": "61Ni", "quadrupole_coupling_size_MHz": 14.7, "highest_NQR_line_MHz": 7.43}, "Se1": {"Vzz_1e21_V_per_m2": -6.28, "asymmetry": 0.38}, "Se2": {"Vzz_1e21_V_per_m2": 8.64, "asymmetry": 0.14}}}, "structure": {"cell": {"a": 4.058, "b": 5.995, "c": 5.753, "beta": 106.44}, "sites": [["Cu", "2a", 0, 0.0404, 0], ["Ni", "2a", 0.3463, 0.4614, 0.0995], ["Se", "2a", 0.4275, 0.1902, 0.8074], ["Se", "2a", 0.9203, 0.3341, 0.2987]], "relaxed_in": "r²SCAN", "starting_structure": "a calculated one from the Alexandria database"}, "ground_state": {"method": "r²SCAN", "program": "our DFT code", "energy_above_hull_meV_per_atom": 80, "magnetic_order": "ferromagnetic", "kind_of_order_is_decided_in_this_method": false}, "notes_on_the_results": {"notes": ["By Löwdin's projections, Cu's d orbitals hold 9.70 electrons, and dxy + dx²−y² − (dxz + dyz)/2 − dz² is +0.05, with z along the axis of Vzz. These counts move charge from anions to cations, so they compare only between sites with like neighbours, and to about 0.03 electron. A positive imbalance makes Vzz more positive, but uneven p orbitals, which aren't counted, often outweigh it.", "At Ni, Se1 and Se2, a coarser mesh of k-points may change the gradient by up to a quarter, or by 0.04 × 10²¹ V/m² where it is small.", "The remaining notes are on the crystal's structure and ground state.", "Another structure of this formula, one from Alexandria in space group P-1, lies 46 meV per atom below the crystal.", "The magnetic order is undecided, since the lowest states are too close to rank with confidence."]}, "run_times": {"this_property": ["Our DFT code, r²SCAN single point with electric field gradients, 2 runs (8 atoms, spin-polarised): 5.9 min (1,368 k-points) and 14 min (2,856 k-points) on 16 vCPUs (Intel Xeon).", "Our DFT code, r²SCAN single point (8 atoms, 720 k-points, spin-polarised): 3.8 min on 16 vCPUs (Intel Xeon).", "Together these used 6.4 vCPU-hours."]}}